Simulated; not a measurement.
{"material": "Au₃In₂ with Pt on 5 of 12 Au sites and Al on 2 of 8 In sites", "family": "alloyed compounds of solder joints and wire bonds", "design": {"compound": "Au3In2", "pad_additive": "Pt", "pad_percent": 40, "solder_additive": "Al", "solder_percent": 30}, "formula": "Au7Pt5In6Al2", "started_from": "a structure of the plain compound from a list of calculated crystals, which a learned potential may have relaxed", "space_group_of_that_start": "P-3m1", "method": "r²SCAN, at 0 K, with the cell and atoms relaxed and without spin–orbit coupling", "check_against_measurements": {"summary": "For plain compounds the change of volume passed its check against diffraction, where differences between two missed by 1.6 percentage points (root mean square, 106 crystals), or 2.1 for those of Fe and Co (19). So did an additive's effect on it in alloys without Fe or Co, missing by 0.8 in 10 series. The heat was compared with calorimetry on 52 crystals, and on 11 additions, whose effects it missed by 3.7 kJ for each mole of atoms, against a bar of 2.5, and the energy above rivals is unchecked.", "properties": {"change of volume": {"bar": "missed, with an error in an additive's effect of 1.01 percentage points in alloys with Fe or Co, the only ones that missed, against a bar of 1 and 1.7 for predicting no change", "least_change_taken_as_resolved": "2.2 percentage points"}, "heat of reaction": {"bar": "missed, with an error in a change of 11 kJ for each mole of atoms, against a bar of 8 and 27 for predicting no change", "least_change_taken_as_resolved": "11.1 kJ/mol of atoms"}}}, "warnings": "The compound is in the lowest of the ordered structures that were tried, which isn't always the one that is known, and it may form only when hot or under pressure. Most measured compounds of Cu, Ni, Fe and Co give out more heat than is calculated, so a positive heat needn't mean that one doesn't form. The rivals are the elements and a list of binary compounds, calculated in the same way, with no solid solutions or ternary compounds. Phonons aren't tested.", "volume_change_on_forming_from_the_solid_elements_percent": 0.49, "heat_of_formation_kJ_per_mole_of_atoms": -40.43, "energy_above_its_rivals_kJ_per_mole_of_atoms": 7.39, "rivals_lowest_mixture_by_shares_of_the_atoms": {"Au": 0.35, "PtAl": 0.2, "PtIn2": 0.45}, "largest_move_of_an_atom_on_relaxing_angstrom": 0.27, "largest_strain_of_the_cells_shape_percent": 2.4, "passes_the_test_of_stability": false, "test_of_stability": "On relaxing, no atom moves by over 0.6 Å and the cell's shape strains by at most 12%. The crystal also lies at most 5 kJ for each mole of atoms above its rivals, or, if the compound without additives already lies above its own rivals, at most 5 kJ more than that.", "volume_cubic_angstrom_per_atom": 19.53, "density_g_per_cm3": 13.166, "structure_before_relaxing": {"cell_angstrom": [[7.175, 0.0, 0.0], [-1.5203, 7.012, 0.0], [-2.8273, -3.506, 7.8012]], "symbols": ["Al", "In", "Au", "Pt", "Au", "In", "Al", "Pt", "Pt", "Au", "In", "In", "Pt", "Au", "Au", "In", "In", "Au", "Pt", "Au"], "fractional_positions": [[0.32812, 0.00521, 0.83333], [0.67188, 0.99479, 0.16667], [0.57113, 0.7622, 0.83333], [0.42887, 0.2378, 0.16667], [0.0, 0.0, 0.0], [0.82812, 0.50521, 0.33333], [0.17188, 0.49479, 0.66667], [0.07113, 0.2622, 0.33333], [0.92887, 0.7378, 0.66667], [0.5, 0.5, 0.5], [0.82812, 0.50521, 0.83333], [0.17188, 0.49479, 0.16667], [0.07113, 0.2622, 0.83333], [0.92887, 0.7378, 0.16667], [0.5, 0.5, 0.0], [0.32812, 0.00521, 0.33333], [0.67188, 0.99479, 0.66667], [0.57113, 0.7622, 0.33333], [0.42887, 0.2378, 0.66667], [-0.0, -0.0, 0.5]]}, "structure_after_relaxing": {"cell_angstrom": [[7.1924, 0.0687, -0.0806], [-1.4566, 7.0682, 0.0775], [-2.9585, -3.5091, 7.6713]], "symbols": ["Al", "In", "Au", "Pt", "Au", "In", "Al", "Pt", "Pt", "Au", "In", "In", "Pt", "Au", "Au", "In", "In", "Au", "Pt", "Au"], "fractional_positions": [[0.31874, 0.00555, 0.81825], [0.68261, 1.0082, 0.16561], [0.53232, 0.75272, 0.81394], [0.41809, 0.22257, 0.13225], [-0.0116, 0.00098, 3e-05], [0.824, 0.49477, 0.33937], [0.15428, 0.49059, 0.67308], [0.08639, 0.27475, 0.36715], [0.95785, 0.74263, 0.67924], [0.51458, 0.49252, 0.49642], [0.82696, 0.49095, 0.81809], [0.16439, 0.47144, 0.1684], [0.09154, 0.26306, 0.82917], [0.93671, 0.73281, 0.16506], [0.50783, 0.51588, 0.00522], [0.33845, 0.02776, 0.33303], [0.6797, 1.01673, 0.68424], [0.5669, 0.76834, 0.33853], [0.41234, 0.24171, 0.67418], [-0.00284, -0.01392, 0.49855]]}, "additives_sites": "One ordered arrangement, the lowest that the learned potential PET-MAD found on relaxing candidates. It also gave the starting volume.", "run_times": ["search of arrangements with the learned potential PET-MAD (20 atoms): 77 s on 16 vCPUs (Intel Xeon).", "r²SCAN relaxation of the cell, 2 runs (20 atoms): 931 to 1,889 s each on 16 vCPUs (AMD EPYC).", "r²SCAN bands in the DFT code (20 atoms): 122 s on 16 vCPUs (AMD EPYC)."]}